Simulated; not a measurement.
{"formula": "RbTlIn2Br8", "space_group": "I-4", "property": "band gap", "method": {"name": "HSE06, without phonons or spin–orbit coupling, but for the values that name the coupling", "program": "dft", "known_error": "In our tests on ten halides of Tl or Pb, HSE06 without spin–orbit coupling missed the measured gap by 0.3 eV on average, either way."}, "notes": ["HSE06's band edges were sought on its k-mesh, at points where the ground state's bands lie at or near their edges, and where its own levels pointed to a narrower gap. So a place that symmetry doesn't fix is usually taken from those bands, and is only rough.", "The change that spin–orbit coupling makes to the gap is from HSE06 made self-consistent with it.", "In our tests on five halides of Tl or Pb, HSE06's gap with the coupling was 0.4 to 1.0 eV narrower than the measured one.", "Coordinates of k are in the reciprocal axes of the conventional cell."], "structure": {"cell": {"a": 7.252, "c": 16.228}, "sites": [["Rb", "2a", 0, 0, 0], ["Tl", "2c", 0, 0.5, 0.25], ["In", "2b", 0, 0, 0.5], ["In", "2d", 0, 0.5, 0.75], ["Br", "8g", 0.1552, 0.2448, 0.4132], ["Br", "8g", 0.1613, 0.7454, 0.8341]], "relaxed_in": "r²SCAN+rVV10", "starting_structure": "a calculated one from the Alexandria database"}, "values": {"band_gap_eV": 3.96, "gap_type": "indirect", "valence_top_at": "near k = (0.14, 0.48, 0)", "conduction_bottom_at": "near k = (0.24, 0.38, 1)", "least_direct_gap_eV": 4.06, "least_direct_gap_at": "near k = (0.24, 0.38, 1)", "band_gap_with_spin_orbit_eV": 3.8, "least_direct_gap_with_spin_orbit_eV": 3.9}, "ground_state": {"method": "r²SCAN+rVV10", "program": "dft", "energy_above_hull_meV_per_atom": 23, "band_gap_eV": 3.33, "band_gap_with_spin_orbit_eV": 3.19, "magnetic_order": "none"}, "run_times": {"this_property": ["HSE06 single point with band energies, 2 runs (12 atoms): 18 s (9 k-points, bands at 2 k-points) and 42 s (16 k-points, bands at 4 k-points) on 16 vCPUs (Intel Xeon).", "HSE06+SOC single point with band energies (12 atoms, 9 k-points, bands at 2 k-points): 2.1 min on 16 vCPUs (Intel Xeon).", "Together these used 50 vCPU-minutes."]}}